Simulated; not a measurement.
{"formula": "Mn3Fe5", "space_group": "Pmm2", "property": "plasma frequency and Fermi velocity", "method": {"name": "r²SCAN", "program": "The DFT code and BoltzTraP2 26.3.1", "known_error": "In our tests on 28 metals, its plasma frequencies missed the measured ones by 13% in the median and were mostly too high, most of all in the magnets Fe and FeSn, at 1.7 and 2.6 times the measured."}, "notes": ["BoltzTraP2 interpolated the bands from 3360 irreducible k-points. The sums over the Fermi surface are at 300 K, without spin–orbit coupling. The plasma frequency is Drude's, unscreened. All electrons are taken to have one mean free path λ, which isn't calculated. Correlations that make electrons heavier are left out.", "These are the figures of the magnetic order that is given, and can change much with that order.", "The remaining notes are on the crystal's structure and ground state.", "r²SCAN puts the magnetic metals Cr, Fe and Co too low in energy beside many of their compounds, so one that has been made can seem unstable, most of all where that element is among its competing phases.", "r²SCAN can give a metal moments that are too large, or that the real one lacks, and can choose the wrong order.", "r²SCAN's large moments on Mn made several metals' volumes over 5% too large in our tests."], "structure": {"cell": {"a": 2.933, "b": 5.928, "c": 5.729}, "sites": [["Mn", "1a", 0, 0, 0], ["Mn", "2h", 0.5, 0.2523, 0.2463], ["Fe", "1a", 0, 0, 0.5155], ["Fe", "1b", 0, 0.5, 0.5081], ["Fe", "1b", 0, 0.5, 0.9871], ["Fe", "2h", 0.5, 0.2571, 0.7388]], "relaxed_in": "r²SCAN", "starting_structure": "a calculated one from the Alexandria database"}, "values": {"plasma_frequency_eV": 2.7, "rms_fermi_velocity_1e5_m_per_s": 2.02, "resistivity_times_mean_free_path_1e-16_ohm_m2": 15.9, "lowest_plasma_frequency_eV": 1.2, "highest_plasma_frequency_eV": 3.3, "resistivity_times_mean_free_path_along_best_axis_1e-16_ohm_m2": 11.2, "resistivity_times_mean_free_path_along_worst_axis_1e-16_ohm_m2": 48.7}, "ground_state": {"method": "r²SCAN", "program": "dft", "energy_above_hull_meV_per_atom": 57, "magnetic_order": "antiferromagnetic"}, "notes_on_the_results": {"notes": ["The plasma frequency is 3.30 eV along a, 3.08 along b and 1.20 along c, with a root mean square of 2.70. On their own k-mesh, these sums have 0.85 states per eV and atom at the Fermi level.", "The resistivity times λ is 11.2 × 10⁻¹⁶ Ω m² along a, 12.7 along b and 48.7 along c, with a harmonic mean of 15.9."]}, "run_times": {"this_property": ["r²SCAN single point with band energies, 22 runs (16 atoms, 432 k-points, spin-polarised): from 51 s (bands at 78 k-points) to 5.0 min (bands at 336 k-points) on 16 vCPUs, summing to 39 min.", "BoltzTraP2, band interpolation and Boltzmann transport, 4 runs (16 atoms, 22 bands): from 5 s (78 irreducible k-points) to 13 s (1,232 irreducible k-points) on 4 vCPUs, summing to 30 s.", "BoltzTraP2, band interpolation and Boltzmann transport (16 atoms, 22 bands, 3,360 irreducible k-points): 46 s on 32 vCPUs (AMD EPYC).", "Together these used 11 vCPU-hours."]}}